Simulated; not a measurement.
{"material": "amorphous Hf₂Si₂O₅N₂", "defect": "Pt in place of Si", "method": "These results are calculated by density functional theory, in the hybrid HSE06 unless a key names another functional. The film is modelled by 6 periodic cells, with no surface, which were chosen from 12 for a low energy, a wide gap and few dangling bonds. First the learned potential PET-MAD-S 1.6 quenched them from the melt at about 70 K/ps, with springs to keep hot anions from pairing. r²SCAN then aged each by keeping whichever of over 100 local disturbances lowered it, and r²SCAN+rVV10 relaxed it to zero stress. Plain r²SCAN then relaxed its atoms once more. Each site is a random Si atom of a cell. The film only relaxes about the defect, and isn't melted or annealed with it, so an impurity that was there during growth may be bonded otherwise. Our plane-wave PAW DFT code relaxed each charge at fixed volume and spin, first in r²SCAN (500 eV) from distorted starts and from the neighbouring charges' structures, and then in HSE06 (450 eV) from the best of those, at Γ. Spin–orbit coupling and zero-point motion are left out. Charged cells have Kumagai and Oba's correction, and vertical levels that of Gake et al., both in our own code, with the film's dielectric constants from perturbation theory in r²SCAN, at Γ in one to three of its cells.", "known_error": "In our tests, mostly on vacancies, H and main-group guests in oxides and nitrides, a site's thermodynamic level in HSE06 moved by 0.05 eV in VASP at the same structures (root mean square), by 0.2 in a cell four times as large, and by 0.2 with 60% more starts, which moved a mean of six sites by 0.1. Most hardly moved, and a few by 1 eV or more. Those starts moved HSE06's vertical levels by 0.4 eV, and formation energies in both HSE06 and r²SCAN by 0.2, apart from two sites in Si₃N₄. Where we compared them, HSE06's gaps of such cells lay from about 1.5 eV under measured ones (SiO₂ and AlN) to about 1 over (Nb₂O₅), so whether a level near an edge is in a real film's gap isn't settled.", "check_against_measurements": "We found no measured level of an identified defect in an amorphous nitride. In HSE06, eleven vertical levels in amorphous oxides were 0.9 eV from measured absorption, photoemission and detrapping energies (root mean square), which misses our bar of 0.6, though an absorption also has the attraction that these leave out. The error in a change was 1.2 eV, against 2.1 for predicting none. HSE06's thermodynamic levels in two silicate glasses failed against redox potentials in melts: under 80% of pairs were in order, and changes were worse than predicting none. A melt compensates each charge and these cells don't, and the errors follow the defect's charge, by about 1 eV for each unit.", "definitions": "A level is the Fermi level at which two relaxed charges are equal in energy, whatever barrier lies between them. A vertical level keeps the atoms of its first charge, and has no attraction between electron and hole. Each method's edges are its own highest filled and lowest empty levels of the same cell with nothing added. They can be tail states, and they and the film's own traps can lie on the miscoordinated atoms that a fast quench leaves. U is the level at which a charge gains an electron less that at which it loses one. It is given only at sites where every carrier is on or beside the defect, and the spin on the Pt changes in both steps with no bond between anions made or broken, so its mean needn't be the difference of the mean levels. A carrier counts as spread if under about half of it lies in a sphere of 15 atoms' volume. So small a cell can't hold a shallow, hydrogen-like state. A state with no unpaired electron is spin-restricted. Each method has its own state of each charge, which is the lowest that it found, except that one with a spread carrier has to be 0.7 eV lower to count, and one with a carrier trapped elsewhere 0.5 eV. Charges that weren't tried can be lower, as the film itself can trap further carriers. A bond is any contact within 0.45 Å of the covalent radii's sum that no third atom bridges at over 80°. Formation energies have the Fermi level at the method's own valence edge, and exchange atoms with fcc Pt and Si. They leave out what the glass itself gained, where undoing the defect shows a gain. If the Pt held all the change, its formal valence would be the charge plus 4.", "charges_tried": ["+1", "0", "−1", "−2", "−3"], "charges_left_out_as_too_large_for_the_cell": ["−4"], "sites": 6, "levels": [{"charges": "+1/0", "above_valence_edge_in_hse06_ev": {"mean": 1.28, "standard_deviation": 0.73, "sites": 6}, "below_conduction_edge_in_hse06_ev": {"mean": 3.11, "standard_deviation": 0.59, "sites": 6}, "above_valence_edge_by_site_in_hse06_ev": [1.67, 0.37, 0.96, 0.68, 2.28, 1.71], "above_valence_edge_where_all_carriers_are_on_or_beside_the_defect_in_hse06_ev": {"mean": 1.51, "standard_deviation": 0.81, "sites": 4}, "above_valence_edge_in_r2scan_ev": {"mean": 0.66, "standard_deviation": 0.62, "sites": 6}, "notes_on_hse06": ["At 4 of the 6 sites the spin changes on the atoms beside the Pt, and hardly on the Pt itself.", "At 2 of the 6 sites a carrier lies mainly on the film's atoms beyond the defect's first neighbours at charge +1, in a trap that the film has anyway or that the defect made."]}, {"charges": "0/−1", "above_valence_edge_in_hse06_ev": {"mean": 1.81, "standard_deviation": 0.84, "sites": 6}, "below_conduction_edge_in_hse06_ev": {"mean": 2.57, "standard_deviation": 0.72, "sites": 6}, "above_valence_edge_by_site_in_hse06_ev": [1.8, 1.14, 1.34, 1.14, 3.34, 2.11], "above_valence_edge_in_r2scan_ev": {"mean": 1.19, "standard_deviation": 0.7, "sites": 6}}, {"charges": "−1/−2", "above_valence_edge_in_hse06_ev": {"mean": 2.13, "standard_deviation": 0.4, "sites": 6}, "below_conduction_edge_in_hse06_ev": {"mean": 2.25, "standard_deviation": 0.41, "sites": 6}, "above_valence_edge_by_site_in_hse06_ev": [2.03, 2.53, 2.29, 1.89, 2.53, 1.51], "above_valence_edge_in_r2scan_ev": {"mean": 1.6, "standard_deviation": 0.39, "sites": 6}}, {"charges": "−2/−3", "above_valence_edge_in_hse06_ev": {"mean": 2.98, "standard_deviation": 0.65, "sites": 6}, "below_conduction_edge_in_hse06_ev": {"mean": 1.41, "standard_deviation": 0.57, "sites": 6}, "above_valence_edge_by_site_in_hse06_ev": [3.67, 2.0, 2.73, 2.76, 2.96, 3.73], "above_valence_edge_in_r2scan_ev": {"mean": 2.3, "standard_deviation": 0.77, "sites": 6}}, {"charges": "0/−2", "above_valence_edge_in_hse06_ev": {"mean": 1.97, "standard_deviation": 0.49, "sites": 6}, "below_conduction_edge_in_hse06_ev": {"mean": 2.41, "standard_deviation": 0.4, "sites": 6}, "above_valence_edge_by_site_in_hse06_ev": [1.92, 1.83, 1.82, 1.52, 2.94, 1.81], "above_valence_edge_in_r2scan_ev": {"mean": 1.39, "standard_deviation": 0.46, "sites": 6}}, {"charges": "−1/−3", "above_valence_edge_in_hse06_ev": {"mean": 2.55, "standard_deviation": 0.23, "sites": 6}, "below_conduction_edge_in_hse06_ev": {"mean": 1.83, "standard_deviation": 0.12, "sites": 6}, "above_valence_edge_by_site_in_hse06_ev": [2.85, 2.26, 2.51, 2.33, 2.75, 2.62], "above_valence_edge_in_r2scan_ev": {"mean": 1.95, "standard_deviation": 0.32, "sites": 6}}], "vertical_levels": [{"from_charge": "+1", "to_charge": "0", "above_valence_edge_in_hse06_ev": {"mean": 2.88, "standard_deviation": 1.13, "sites": 4}, "below_conduction_edge_in_hse06_ev": {"mean": 1.54, "standard_deviation": 0.93, "sites": 4}, "above_valence_edge_by_site_in_hse06_ev": [3.45, 1.26, null, null, 3.8, 3.02], "notes_on_hse06": ["At 2 of the 6 sites there is no value, as a carrier lay away from the defect, the orbital nearest the gap wasn't the defect's, the changed state wasn't found on it, or a calculation failed. The mean leaves such sites out."]}, {"from_charge": "0", "to_charge": "+1", "above_valence_edge_in_hse06_ev": {"mean": 0.21, "standard_deviation": 0.66, "sites": 3}, "below_conduction_edge_in_hse06_ev": {"mean": 4.26, "standard_deviation": 0.54, "sites": 3}, "above_valence_edge_by_site_in_hse06_ev": [-0.05, -0.27, null, null, 0.96, null], "notes_on_hse06": ["At 2 of the 6 sites it lies within the valence band.", "At 3 of the 6 sites there is no value, as a carrier lay away from the defect, the orbital nearest the gap wasn't the defect's, the changed state wasn't found on it, or a calculation failed. The mean leaves such sites out."]}, {"from_charge": "0", "to_charge": "−1", "above_valence_edge_in_hse06_ev": {"mean": 2.39, "standard_deviation": 0.42, "sites": 4}, "below_conduction_edge_in_hse06_ev": {"mean": 1.96, "standard_deviation": 0.27, "sites": 4}, "above_valence_edge_by_site_in_hse06_ev": [2.89, 1.97, 2.58, 2.13, null, null], "notes_on_hse06": ["At 2 of the 6 sites there is no value, as a carrier lay away from the defect, the orbital nearest the gap wasn't the defect's, the changed state wasn't found on it, or a calculation failed. The mean leaves such sites out."]}, {"from_charge": "−1", "to_charge": "0", "above_valence_edge_in_hse06_ev": {"mean": 0.43, "standard_deviation": 0.32, "sites": 5}, "below_conduction_edge_in_hse06_ev": {"mean": 3.98, "standard_deviation": 0.24, "sites": 5}, "above_valence_edge_by_site_in_hse06_ev": [0.46, 0.4, 0.27, 0.06, 0.93, null], "notes_on_hse06": ["At 1 of the 6 sites there is no value, as a carrier lay away from the defect, the orbital nearest the gap wasn't the defect's, the changed state wasn't found on it, or a calculation failed. The mean leaves such sites out."]}, {"from_charge": "−1", "to_charge": "−2", "above_valence_edge_in_hse06_ev": {"mean": 3.16, "standard_deviation": 0.4, "sites": 6}, "below_conduction_edge_in_hse06_ev": {"mean": 1.23, "standard_deviation": 0.43, "sites": 6}, "above_valence_edge_by_site_in_hse06_ev": [2.92, 3.25, 3.64, 3.15, 3.44, 2.52]}, {"from_charge": "−2", "to_charge": "−1", "above_valence_edge_in_hse06_ev": {"mean": 1.22, "standard_deviation": 0.45, "sites": 6}, "below_conduction_edge_in_hse06_ev": {"mean": 3.17, "standard_deviation": 0.47, "sites": 6}, "above_valence_edge_by_site_in_hse06_ev": [1.16, 1.79, 1.28, 0.77, 1.63, 0.66]}, {"from_charge": "−2", "to_charge": "−3", "above_valence_edge_in_hse06_ev": {"mean": 4.79, "standard_deviation": 0.18, "sites": 4}, "below_conduction_edge_in_hse06_ev": {"mean": -0.33, "standard_deviation": 0.36, "sites": 4}, "above_valence_edge_by_site_in_hse06_ev": [4.65, null, 4.88, 5.0, 4.64, null], "notes_on_hse06": ["At 4 of the 6 sites it lies within the conduction band.", "At 2 of the 6 sites there is no value, as a carrier lay away from the defect, the orbital nearest the gap wasn't the defect's, the changed state wasn't found on it, or a calculation failed. The mean leaves such sites out."]}, {"from_charge": "−3", "to_charge": "−2", "above_valence_edge_in_hse06_ev": {"mean": 1.64, "standard_deviation": 0.62, "sites": 6}, "below_conduction_edge_in_hse06_ev": {"mean": 2.75, "standard_deviation": 0.55, "sites": 6}, "above_valence_edge_by_site_in_hse06_ev": [2.52, 0.92, 1.11, 1.57, 1.47, 2.23]}], "u_by_charge_in_hse06_ev": {"−1": {"mean": 0.83, "standard_deviation": 0.48, "sites": 4}, "−2": {"mean": 0.85, "standard_deviation": 0.97, "sites": 6}}, "states_in_hse06": [{"charge": "+1", "sites_by_where_its_carriers_lie": {"on or beside the defect": 4, "some trapped elsewhere in the film": 2}, "sites_where_it_is_the_lowest_of_the_charges_tried_somewhere_in_the_gap": 6, "sites_by_unpaired_electrons": {"1": 5, "3": 1}, "sites_by_element_with_most_spin": {"N": 4, "Pt": 2}, "sites_with_a_new_bond_between_anions": {"N–N": 3}, "the_guests_spin_and_bonds_are_of": "the 4 of these sites with no carrier elsewhere", "spin_on_the_added_Pt_where_the_state_has_unpaired_electrons": {"mean": 0.21, "standard_deviation": 0.32, "sites": 4}, "bonds_of_the_added_Pt": {"N": {"mean_number": 2.0, "mean_length_angstrom": 1.96}, "O": {"mean_number": 1.8, "mean_length_angstrom": 1.98}, "Hf": {"mean_number": 0.2, "mean_length_angstrom": 2.81}}, "formation_energy_in_r2scan_ev": {"mean": 7.17, "standard_deviation": 1.67, "sites": 6}}, {"charge": "0", "sites_by_where_its_carriers_lie": {"on or beside the defect": 6}, "sites_where_it_is_the_lowest_of_the_charges_tried_somewhere_in_the_gap": 6, "sites_by_unpaired_electrons": {"0": 4, "2": 2}, "sites_by_element_with_most_spin": {"Pt": 2}, "sites_with_a_new_bond_between_anions": {"N–N": 2}, "spin_on_the_added_Pt_where_the_state_has_unpaired_electrons": {"mean": 0.84, "standard_deviation": 0.01, "sites": 2}, "bonds_of_the_added_Pt": {"O": {"mean_number": 2.3, "mean_length_angstrom": 1.98}, "N": {"mean_number": 1.5, "mean_length_angstrom": 1.91}, "Hf": {"mean_number": 0.2, "mean_length_angstrom": 2.88}}, "formation_energy_in_r2scan_ev": {"mean": 7.83, "standard_deviation": 1.2, "sites": 6}}, {"charge": "−1", "sites_by_where_its_carriers_lie": {"on or beside the defect": 6}, "sites_where_it_is_the_lowest_of_the_charges_tried_somewhere_in_the_gap": 4, "sites_by_unpaired_electrons": {"1": 6}, "sites_by_element_with_most_spin": {"N": 3, "Pt": 2, "O": 1}, "spin_on_the_added_Pt_where_the_state_has_unpaired_electrons": {"mean": 0.38, "standard_deviation": 0.06, "sites": 6}, "bonds_of_the_added_Pt": {"O": {"mean_number": 2.0, "mean_length_angstrom": 1.97}, "N": {"mean_number": 1.5, "mean_length_angstrom": 1.92}}, "formation_energy_in_r2scan_ev": {"mean": 9.02, "standard_deviation": 0.81, "sites": 6}}, {"charge": "−2", "sites_by_where_its_carriers_lie": {"on or beside the defect": 6}, "sites_where_it_is_the_lowest_of_the_charges_tried_somewhere_in_the_gap": 5, "sites_by_unpaired_electrons": {"0": 6}, "bonds_of_the_added_Pt": {"O": {"mean_number": 2.2, "mean_length_angstrom": 2.05}, "N": {"mean_number": 1.5, "mean_length_angstrom": 1.98}}, "formation_energy_in_r2scan_ev": {"mean": 10.62, "standard_deviation": 0.73, "sites": 6}}, {"charge": "−3", "sites_by_where_its_carriers_lie": {"on or beside the defect": 6}, "sites_where_it_is_the_lowest_of_the_charges_tried_somewhere_in_the_gap": 6, "sites_by_unpaired_electrons": {"1": 6}, "sites_by_element_with_most_spin": {"Pt": 5, "N": 1}, "spin_on_the_added_Pt_where_the_state_has_unpaired_electrons": {"mean": 0.59, "standard_deviation": 0.13, "sites": 6}, "bonds_of_the_added_Pt": {"N": {"mean_number": 1.3, "mean_length_angstrom": 2.06}, "O": {"mean_number": 1.3, "mean_length_angstrom": 2.06}, "Hf": {"mean_number": 0.5, "mean_length_angstrom": 2.71}, "Si": {"mean_number": 0.2, "mean_length_angstrom": 2.35}}, "formation_energy_in_r2scan_ev": {"mean": 12.92, "standard_deviation": 0.93, "sites": 6}}], "film": {"cells": 6, "atoms_in_a_cell": {"Hf": 20, "N": 20, "O": 50, "Si": 20}, "atoms_of_all_its_cells_by_number_of_bonds_in_r2scan": {"Hf": {"4": 2, "5": 24, "6": 61, "7": 29, "8": 3, "9": 1}, "N": {"3": 69, "4": 50, "5": 1}, "O": {"2": 114, "3": 172, "4": 14}, "Si": {"4": 116, "5": 4}}, "density_in_r2scan_rvv10_g_per_cm3": 6.23, "static_dielectric_constant_in_r2scan": 11.96, "electronic_dielectric_constant_in_r2scan": 3.82, "gap_in_hse06_ev": 4.39, "gap_in_r2scan_ev": 3.43, "cells_found_to_trap_one_hole_stably_with_nothing_added_in_hse06": "6 of 6", "level_of_that_hole_above_valence_edge_in_hse06_ev": {"mean": 0.72, "standard_deviation": 0.17, "sites": 6}, "cells_found_to_trap_one_electron_stably_with_nothing_added_in_hse06": "6 of 6", "level_of_that_electron_above_valence_edge_in_hse06_ev": {"mean": 3.81, "standard_deviation": 0.25, "sites": 6}}, "run_times": ["a batch of r²SCAN relaxations in our DFT code, 211 runs (110 atoms): 11 to 1,291 s each on 16 vCPUs (AMD EPYC, Intel Xeon).", "a batch of HSE06 relaxations in our DFT code, 45 runs (110 atoms): 49 to 2,301 s each on 16 vCPUs (AMD EPYC).", "a batch of HSE06 single points in our DFT code, 6 runs (110 atoms): 361 to 1,019 s each on 16 vCPUs (AMD EPYC, Intel Xeon)."]}